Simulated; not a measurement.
{"formula": "InAl2As3", "space_group": "Cc", "property": "point defect", "of": {"defect": "Sn on In's site"}, "method": {"name": "HSE06 supercell at one k-point, with the atoms held where r²SCAN+rVV10 left them after a search in PBEsol, and corrected for its size", "program": "VASP 6.6.1, with our DFT code for the band gap and the permittivities, and pydefect 0.10.1 for the correction", "known_error": "Twenty donors' levels were 0.13 eV from measured ones on average, but the eight deeper than 0.1 eV were 0.3 off and the worst 1.2."}, "notes": ["Charges from +1 to −1 were calculated, in a supercell of 48 atoms whose images lie 10.8 Å apart. There, at one mean-value k-point, away from Γ, VASP relaxed nine defect structures with PBEsol, and then, with r²SCAN+rVV10, the best at each charge that the defect held. A relaxation stops, often at its first step in the second functional, once it is predicted to gain under 4 meV more in the first or 8 meV in the second, and that gain is counted. One that runs out of steps may have up to 50 meV left. The size correction (after Kumagai and Oba) uses a static permittivity of 11.4 to 11.6 by axis.", "Only the nearest neighbours are listed, so longer bonds may be left out.", "The remaining notes are on the crystal's structure and ground state.", "The gap in r²SCAN+rVV10 is typically 20 to 30% too narrow, by our tests."], "caution": "Some of these results are doubtful; see the notes after them.", "structure": {"cell": {"a": 7.094, "b": 12.304, "c": 7.09, "beta": 109.35}, "sites": [["In", "4a", 0, 0.0862, 0], ["Al", "4a", 0.0007, 0.2534, 0.5007], ["Al", "4a", 0.0006, 0.4172, 1], ["As", "4a", 0.1075, 0.4178, 0.3675], ["As", "4a", 0.1329, 0.2605, 0.8693], ["As", "4a", 0.1367, 0.0926, 0.3901]], "relaxed_in": "r²SCAN+rVV10", "starting_structure": "a calculated one from the Alexandria database"}, "values": {"host_band_gap_eV": 2.04, "stable_charges": [1, 0, -1], "transition_levels": [{"charges": "+1/0", "above_valence_band_eV": 1.84, "below_conduction_band_eV": 0.2}, {"charges": "0/-1", "above_valence_band_eV": 2.01, "below_conduction_band_eV": 0.03}]}, "ground_state": {"method": "r²SCAN+rVV10", "program": "our DFT code", "energy_above_hull_meV_per_atom": 3, "magnetic_order": "none"}, "notes_on_the_results": {"notes": ["VASP then ran HSE06 on three of the defect's structures and on the perfect cell, with the atoms held. Those are the states that were stable in r²SCAN or might become so, and the hybrid hasn't tested any other charge. The valence-band top is the perfect cell's highest level, moved by r²SCAN's step from its k-point to the true top, and the gap of 2.0 eV is HSE06's by our DFT code.", "As the Fermi level rises through the gap, the defect's charge goes from +1 to 0, then −1. (+1/0) lies 1.84 eV above the valence-band top and 0.20 eV below the conduction-band bottom. (0/−1) lies 2.01 eV above the valence-band top and 0.03 eV below the conduction-band bottom.", "Counting from the valence-band top, the study from r²SCAN+rVV10's energies, in the same gap, has (+1/0) at 1.72 eV; (0/−1) at 1.94 eV.", "At a charge of +1, it has 4 As at 2.60 to 2.63 Å, where In had 4 As at 2.62 Å. At a charge of 0, with one unpaired electron and 65% of the atoms' spin on one Sn and two As, it has 4 As at 2.66 to 2.70 Å, where In had 4 As at 2.62 Å. At a charge of −1, it has 4 As at 2.73 to 2.85 Å, where In had 4 As at 2.62 Å, and lies 0.6 Å off the site.", "The charge 0 is stable by only 0.08 eV, which is within this method's error, so it may not be stable at all. The level (0/−1) lies so near the conduction-band bottom that the charge −1 may not be stable."]}, "run_times": {"this_property": ["Our DFT code, r²SCAN single point, 2 runs (12 atoms): 22 s (36 k-points) and 24 s (135 k-points) on 4 vCPUs.", "Our DFT code, r²SCAN single point with band energies, 3 runs (12 atoms): from 26 s (4×4×4 k-mesh, bands at 4 k-points) to 30 s (36 k-points, bands at 64 k-points) on 4 vCPUs (Intel Xeon), summing to 83 s.", "Our DFT code, HSE06 single point with band energies (12 atoms, 36 k-points, bands at 2 k-points): 85 s on 16 vCPUs (AMD EPYC).", "Our DFT code, r²SCAN DFPT Γ-point phonons, permittivity and Born charges with their ground state (12 atoms, 60 k-points, 6×6×6 k-mesh for the density and further k-points of its own for the field's response): 10 min on 4 vCPUs (Intel Xeon 6975P-C).", "pydefect, finite-size charge corrections, 10 runs: 2 to 3 s each on 4 vCPUs, summing to 23 s.", "Its runs, timed or not, include those on the perfect crystal, and the semilocal search for the defect's structures."]}}